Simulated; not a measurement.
{"formula": "NaZnGaBr4", "space_group": "P2_1/m", "property": "refractive index and optical absorption", "method": {"name": "r²SCAN+rVV10 by independent particles, moved to HSE06's gap, without excitons, local fields, phonons or spin–orbit coupling", "program": "dft", "known_error": "In our tests on 54 crystals with direct gaps over 1.2 eV, it missed the refractive index measured below the gap by 3% on average, while Abbe numbers were about a quarter too high, and absorption near the edge was often only half the measured."}, "notes": ["The onsets share the error of HSE06's gap. In our tests on 31 oxides and halides of Zn, Cd, Ga, In, Ge, Sn or Sb, HSE06's gap was nearly always narrower than the measured one, by 0.55 eV on average.", "Coordinates of k are in the reciprocal axes of the conventional cell.", "The remaining notes are on the crystal's structure and ground state.", "The gap of a halide in r²SCAN+rVV10 is typically 25 to 35% too narrow, by our tests."], "structure": {"cell": {"a": 6.948, "b": 7.258, "c": 8.222, "beta": 107.19}, "sites": [["Na", "2e", 0.2295, 0.25, 0.0639], ["Zn", "2e", 0.7642, 0.25, 0.1901], ["Ga", "2e", 0.231, 0.25, 0.5697], ["Br", "2e", 0.5688, 0.25, 0.3832], ["Br", "2e", 0.5554, 0.25, 0.8993], ["Br", "4f", 0.002, 0.0055, 0.7616]], "relaxed_in": "r²SCAN+rVV10", "starting_structure": "a calculated one from the Alexandria database"}, "values": {"refractive_index_at_long_wavelengths": 1.99, "electronic_permittivity": 3.96, "refractive_index_at_589_nm": 2.06, "refractive_index_at_589_nm_by_polarisation": {"along b": 2.0, "at 8° from a": 2.07, "nearly perpendicular to the ab plane": 2.12}, "birefringence_at_long_wavelengths": 0.104, "birefringence_at_589_nm": 0.123, "abbe_number": 19, "onset_of_direct_absorption_at_1_per_μm_eV": 4.23, "onset_above_band_gap_eV": 0.24, "onset_of_direct_absorption_at_10_per_μm_eV": 4.53, "direct_absorption_at_589_nm_per_μm": 0, "efficiency_of_an_ideal_solar_cell_0.5_μm_thick_by_direct_absorption_percent": 0.0}, "ground_state": {"method": "r²SCAN+rVV10", "program": "dft", "energy_above_hull_meV_per_atom": 78, "magnetic_order": "none"}, "notes_on_the_results": {"notes": ["Every transition is moved up by 0.51 eV, which makes the least direct gap 4.21 eV, as in HSE06. The band gap in HSE06 is 3.99 eV, and without phonons nothing is absorbed between the two.", "The transition across r²SCAN+rVV10's least direct gap, at the zone-boundary point k = (0, 0, 0.5), is allowed: its Kane energy 2|p|²/m is 2.82 eV, as a mean over polarisations.", "Some polarisation reaches 1 per μm at 4.21 eV, and at 4.57 eV all of them do, a spread of 0.36 eV. The first polarisation lies at 3° from c and the last along b, 90° apart.", "Up to 11 eV, the mean ε₂, smoothed by 0.1 eV, has peaks of 6.1 at 5.1 eV, 6.1 at 5.6 eV and 4.5 at 9.5 eV."]}, "run_times": {"this_property": ["HSE06 single point with band energies (14 atoms, 18 k-points, bands at 8 k-points): 23 s on 16 vCPUs (Intel Xeon).", "r²SCAN+rVV10 single point with independent-particle optics (14 atoms, 48 k-points, 24-point k-mesh for the optics, 133 bands, k·p interpolation between the k-points): 87 s on 4 vCPUs (Intel Xeon).", "r²SCAN+rVV10 single point with independent-particle optics (14 atoms, 48 k-points, 1 k-point for the optics, 35 empty bands): 43 s on 4 vCPUs (Intel Xeon).", "Together these used 15 vCPU-minutes."]}}